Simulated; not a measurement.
{"formula": "BiSiTe3", "space_group": "R-3", "property": "lattice thermal conductivity", "of": {"temperature_K": 300}, "method": {"name": "the phonons' Boltzmann equation with three-phonon, four-phonon and isotope scattering, and wave-like tunnelling between branches, on forces from r²SCAN+rVV10", "program": "The DFT code, phono3py 4.13 and FourPhonon 1.3, with our own scripts for the force constants", "known_error": "In our test of r²SCAN+rVV10 near 300 K on 14 crystals of layers or chains, and none of molecules, it was typically a factor of 1.4 from the measured value, and mostly too high."}, "notes": ["The crystal is taken as perfectly ordered, and any mixing of its elements on one kind of site, as in a solid solution, would usually lower the conductivity, and greatly if their masses differ widely.", "The conductivity is a mean over directions, for the perfect lattice as it is at 0 K, whether or not that survives to this temperature.", "The force constants were fitted to the forces in 142 randomly displaced supercells, with Born charges found by perturbation theory with r²SCAN.", "Across weak bonds the value is the least sure: in three layered crystals, other random supercells moved it by 11 to 24%, and the ratio of the best direction to the worst by up to 37%.", "The strongest bonds set the cubic forces' share, which says little of a loosely held atom.", "The carriers' medians are weighted by the heat that each mode carries, and that of the free path needn't be the product of the other two. These medians follow whichever modes still carry the heat, so more scattering can raise them.", "The carriers' speed along a direction is only its part that way, and the figures that name no direction are of the mean.", "Branches are counted from the lowest at each wavevector.", "The phonons' mesh has 1,089 wavevectors, and a listed mode's share of the heat is that of all its equivalent wavevectors together. The modes nearest Γ also stand for the longer waves that the mesh misses, so their shares, and those of the lowest frequencies, depend on the mesh.", "Tunnelling between branches is in the conductivity, and is left out of the shares of the heat and of the medians.", "The grains' walls are taken to scatter every phonon. The values by axis within one grain have the bulk crystal's tunnelling.", "Wavevectors q are in the reciprocal axes of the conventional cell.", "The vibrations are calculated without spin–orbit coupling, which can shift them with such heavy atoms.", "The remaining notes are on the crystal's structure and ground state.", "The ground state's two gaps alone don't show whether spin–orbit coupling has inverted the bands.", "Without spin–orbit coupling, the gap in r²SCAN+rVV10 of a compound of Pb, Bi or Po can be far wider than the real one, as it is in PbTe and Bi₂Te₃.", "With spin–orbit coupling a gap in r²SCAN+rVV10 is usually too narrow, unless the bands are inverted, so it needn't be nearer the real one than the gap without."], "structure": {"cell": {"a": 7.302, "c": 21.84}, "sites": [["Bi", "6c", 0, 0, 0.1671], ["Si", "6c", 0, 0, 0.4471], ["Te", "18f", 0.002, 0.3272, 0.591]], "relaxed_in": "r²SCAN+rVV10", "starting_structure": "a calculated one from the Open Quantum Materials Database"}, "values": {"conductivity_W_per_m_K": 2.1, "conductivity_by_axis_W_per_m_K": {"a": 2.8, "b": 2.8, "c": 0.74}, "isotopically_pure_conductivity_W_per_m_K": 2.1, "conductivity_in_100_nm_grains_W_per_m_K": 1.3, "conductivity_by_axis_within_one_100_nm_grain_W_per_m_K": {"a": 1.8, "b": 1.8, "c": 0.42}, "frequency_below_which_heat_is_carried_in_100_nm_grains_cm-1": {"50%": 30, "90%": 82}, "percent_of_heat_by_the_lowest_three_branches_in_100_nm_grains": 53, "lattice_thermal_diffusivity_mm2_per_s": 1.8, "isochoric_heat_capacity_MJ_per_m3_K": 1.17, "heat_carriers": {"median_free_path_nm": 52, "median_speed_km_per_s": 1.4, "median_lifetime_ps": 30, "percent_of_heat_capacity_that_carries_half_the_heat": 1.2}, "heat_carriers_along_the_best_direction": {"median_speed_km_per_s": 1.2, "median_lifetime_ps": 26, "percent_of_heat_capacity_that_carries_half_the_heat": 0.82}, "heat_carriers_along_the_worst_direction": {"median_speed_km_per_s": 0.84, "median_lifetime_ps": 58, "percent_of_heat_capacity_that_carries_half_the_heat": 0.24}, "frequency_below_which_heat_is_carried_cm-1": {"50%": 25, "90%": 61}, "percent_of_heat_by_frequency_cm-1": {"0 to 10": 6, "10 to 20": 32, "20 to 30": 23, "30 to 40": 14, "40 to 50": 7, "50 to 60": 7, "60 to 70": 3, "70 to 80": 1, "80 to 90": 2, "over 90": 5}, "percent_of_heat_by_branch": {"1": 24, "2": 20, "3": 21, "4": 16, "5": 5, "6": 4, "7 to 30": 10}, "modes_that_carry_the_most_heat": [{"branch": 3, "at": "q = (1/11, 0, 0)", "equivalent_wavevectors": 6, "frequency_cm-1": 15, "speed_km_per_s": 3.1, "lifetime_ps": 99, "percent_of_heat": 5.5}, {"branch": 3, "at": "q = (0, 1/11, 1/3)", "equivalent_wavevectors": 6, "frequency_cm-1": 17, "speed_km_per_s": 2.8, "lifetime_ps": 57, "percent_of_heat": 2.5}, {"branch": 3, "at": "q = (1/11, 0, 1/3)", "equivalent_wavevectors": 6, "frequency_cm-1": 18, "speed_km_per_s": 2.8, "lifetime_ps": 57, "percent_of_heat": 2.4}, {"branch": 2, "at": "q = (1/11, 0, 0)", "equivalent_wavevectors": 6, "frequency_cm-1": 9, "speed_km_per_s": 1.9, "lifetime_ps": 100, "percent_of_heat": 2.3}, {"branch": 1, "at": "q = (0, 1/11, 1/3)", "equivalent_wavevectors": 6, "frequency_cm-1": 10, "speed_km_per_s": 1.6, "lifetime_ps": 140, "percent_of_heat": 1.9}, {"branch": 1, "at": "q = (1/11, 0, 0)", "equivalent_wavevectors": 6, "frequency_cm-1": 6, "speed_km_per_s": 1.2, "lifetime_ps": 200, "percent_of_heat": 1.7}, {"branch": 2, "at": "q = (0, 1/11, 1/3)", "equivalent_wavevectors": 6, "frequency_cm-1": 11, "speed_km_per_s": 1.7, "lifetime_ps": 110, "percent_of_heat": 1.7}, {"branch": 1, "at": "q = (1/11, 0, 1/3)", "equivalent_wavevectors": 6, "frequency_cm-1": 10, "speed_km_per_s": 1.8, "lifetime_ps": 94, "percent_of_heat": 1.6}], "heat_capacity_weighted_anharmonic_linewidth_percent_of_frequency": 1.6, "cubic_forces_at_classical_thermal_displacements_percent_of_harmonic": 18, "four_phonon_percent_of_heat_carrying_phonons_scattering": 8, "tunnelling_percent_of_conductivity": 4}, "measured": ["Measured: thermal conductivity 1.01 W/(m K) (polycrystal, 310 K, less the electrons' part).", "Measured: thermal conductivity 0.85 W/(m K) (polycrystal, 310 K, less the electrons' part).", "Measured: thermal conductivity 0.84 W/(m K) (single crystal, 320 K, less the electrons' part)."], "ground_state": {"method": "r²SCAN+rVV10", "program": "dft", "energy_above_hull_meV_per_atom": 0, "magnetic_order": "none"}, "notes_on_the_results": {"notes": ["The conductivity would be 7% higher without four-phonon scattering, and 2% lower in the relaxation-time approximation.", "Our own correction for the longest sound waves, which phono3py's mesh samples poorly, gives 10% of the conductivity.", "Tunnelling isn't calculated again for the mean values without four-phonon scattering, with one isotope of each element and in grains, but is held at 0.08 W/(m K).", "By the fitted force constants, the lowest optical mode at Γ is 30 cm⁻¹, with 60% of its kinetic energy on Bi and 40% on Te; and the lowest mode of the waves that double the cell, at q = (0, 0, 3/2), is 17 cm⁻¹, moving the atoms mostly perpendicular to c, with 54% of its kinetic energy on Te and 42% on Bi. Under 40 cm⁻¹ the fit can be off by tens of cm⁻¹, and can hide a weak instability.", "A separate calculation of its harmonic spectrum, by frozen waves, found no imaginary mode at its own wavevectors."]}, "run_times": {"this_property": ["Drawing of randomly displaced supercells: 2 s on 4 vCPUs (AMD EPYC).", "r²SCAN+rVV10 single point, 146 runs: from 6 s (30 atoms, 6 k-points) to 35 s (50 atoms, 12 k-points) on 16 vCPUs (AMD EPYC), summing to 38 min.", "r²SCAN DFPT permittivity and Born charges with their ground state (10 atoms, 81 k-points, further k-points of its own for the field's response): 1.7 min on 16 vCPUs (AMD EPYC).", "phono3py and FourPhonon, phonon Boltzmann transport with three-phonon scattering and randomly sampled four-phonon processes, after a fit of force constants to given forces (10 atoms, 1,089 three-phonon q-points): 4.2 min on 16 vCPUs (AMD EPYC).", "Together these used 12 vCPU-hours."]}}